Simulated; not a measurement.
{"formula": "ScRuP", "space_group": "P-62m", "property": "relaxed structure and formation energy", "method": {"name": "r²SCAN", "program": "dft", "known_error": "On compounds other than oxides and halides in our tests, it missed measured formation enthalpies by 0.06 eV per atom and volumes by 1.6% on average. Its competing phases and elements may have used any of our builds. Put on one zero, their energies agreed within 0.13 meV per atom in nine of ten, but about one magnetic run in fifty ended in another state."}, "notes": ["A learned potential took the relaxation's first steps, and DFT finished it. No distortion of lower symmetry was looked for, except any that an order of spins or orbitals brings, so the crystal may be unstable against one.", "The hull is built from a list of measured and predicted phases of these elements, in the same method. Most of those were relaxed by a learned potential and then loosely by DFT, which in a few left the potential's cell as it was.", "In our tests the cohesive energies of 22 transition metals missed by 0.4 eV per atom on average, and a compound carries its elements' errors in proportion.", "The states at the Fermi level are averaged over about 0.1 eV.", "A label such as P1 counts that element's sites, in the structure's order.", "The formation energy is relative to hcp Sc (ferromagnetic in r²SCAN, unlike the real metal; the moments lower that metal by about 40 meV per Sc atom), hcp Ru and black P (measured enthalpies usually start from red P or else from white P, which lies higher).", "Our list of phases has no other structure of this formula, so none was compared."], "structure": {"cell": {"a": 6.54, "c": 3.618}, "sites": [["Sc", "3f", 0.41, 0, 0], ["Ru", "3g", 0.7569, 0, 0.5], ["P", "1a", 0, 0, 0], ["P", "2d", "1/3", "2/3", 0.5]], "relaxed_in": "r²SCAN", "before_relaxation": {"source": "a calculated one from the Materials Project", "space_group": "P-62m", "cell": {"a": 6.544, "c": 3.628}, "sites": [["Sc", "3f", 0.4105, 0, 0], ["Ru", "3g", 0.7566, 0, 0.5], ["P", "1a", 0, 0, 0], ["P", "2d", "1/3", "2/3", 0.5]]}}, "values": {"formation_energy_eV_per_atom": -1.291, "energy_above_hull_meV_per_atom": 0, "cohesive_energy_eV_per_atom": 5.86, "band_gap_eV": 0.0, "states_at_fermi_level_per_eV_per_atom": 0.3, "unenhanced_sommerfeld_coefficient_mJ_per_K2_per_mol_of_atoms": 0.7, "density_g_per_cm3": 6.58, "volume_Å3_per_atom": 14.89, "magnetic_order": "none", "dimensions_of_bonding": 3, "is_polar": false, "nearest_neighbours_Å": {"Ru–P": 2.41, "Sc–P": 2.68}, "neighbours": {"Sc": "5 P at 2.68 Å, 6 Ru (2 at 2.90 and 4 at 2.95 Å) and 4 Sc at 3.43 Å", "Ru": "4 P (2 at 2.41 and 2 at 2.53 Å), 2 Ru at 2.75 Å and 6 Sc (2 at 2.90 and 4 at 2.95 Å) [RuP₄ tetrahedron, angles 97 to 116°]", "P1": "6 Ru at 2.41 Å and 3 Sc at 2.68 Å [PRu₆Sc₃ tricapped trigonal prism]", "P2": "3 Ru at 2.53 Å and 6 Sc at 2.68 Å [PRu₃Sc₆ tricapped trigonal prism]"}, "lowest_mixture_of_other_formulas": [{"formula": "ScP", "space_group": "Fm-3m", "share_of_atoms": 0.667, "formation_energy_eV_per_atom": -1.693, "structure_is_from": "the Materials Project"}, {"formula": "Ru", "share_of_atoms": 0.333}], "energy_above_that_mixture_meV_per_atom": -163}, "notes_on_the_results": {"notes": ["Through its 5 P, Sc shares edges with 6 Sc and 6 Ru, and corners with 10 Sc (Sc–P–Sc 120 to 137°) and 6 Ru. Through its 4 P, Ru shares edges with 6 Sc and 2 Ru, and corners with 6 Sc and 10 Ru (Ru–P–Ru 97 to 141°).", "The relaxed crystal is itself among the listed phases, one from the Materials Project, and the Materials Project or the COD lists a sample in its space group.", "No lower state came from starting with parallel spins.", "Its electrons could fill whole bands, but these overlap the next by at least 1.43 eV."]}, "run_times": {"relaxation_and_ground_state": ["r²SCAN single point, 5 runs (9 atoms): from 10 s (112 k-points, spin-polarised) to 19 s (360 k-points, spin-polarised, light settings) on 4 vCPUs (Intel Xeon 6975P-C), summing to 67 s.", "r²SCAN relaxation, 2 runs (9 atoms): 17 s (360 k-points, 6 steps) and 36 s (896 k-points, 4 steps) on 4 vCPUs (Intel Xeon).", "r²SCAN single point with band energies (9 atoms, 396 k-points, bands at 148 k-points): 38 s on 4 vCPUs (Intel Xeon Platinum 8375C).", "Together these used 11 vCPU-minutes."]}}